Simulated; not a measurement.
{"formula": "Ag2InAlSe4", "space_group": "I-4", "property": "surface energy and band edges", "of": {"face": "(1 0 1)", "terminations": ["Ag, with Se at 0.55 Å beneath it as cut", "Se, with Al at 0.59 Å, Se at 1.22 Å and In at 1.93 Å beneath it as cut"]}, "method": {"name": "r²SCAN+rVV10 on a slab, with HSE06 for the band edges that are marked so", "program": "dft", "known_error": "In our tests on ten faces, ionisation energies were on average 0.4 eV off in HSE06 and 0.8 in r²SCAN, and up to 1.1 and 1.7 too low (MgO), and seven faces' affinities 0.3 and 0.4 eV off on average, and up to 0.9 and 1.2; the surface energy is untested."}, "notes": ["The cut breaks 7.7 Ag–Se (2.63 to 2.65 Å) and 2.6 Al–Se (2.39 Å) bonds per nm², for the two new faces together.", "The slab's two sides differ, so its energy and stress are their means, and any pair of numbers is in the order of the terminations.", "The slab is bare and stoichiometric. A learned potential (PET-OMat) chose its cut and starting positions, from which r²SCAN+rVV10 relaxed it, with its middle held. A reconstruction may have been missed.", "The remaining notes are on the crystal's structure and ground state.", "r²SCAN+rVV10 puts Cu's and Ag's filled d levels too high, so such a compound's gap is typically 0.6 to 1.1 eV too narrow, and can close."], "caution": "Some of these results are doubtful; see the notes after them.", "structure": {"cell": {"a": 6.051, "c": 11.316}, "sites": [["Ag", "2a", 0, 0, 0], ["Ag", "2c", 0, 0.5, 0.25], ["In", "2b", 0, 0, 0.5], ["Al", "2d", 0, 0.5, 0.75], ["Se", "8g", 0.2292, 0.2652, 0.632]], "relaxed_in": "r²SCAN+rVV10", "starting_structure": "a calculated one from the Materials Project", "slab": {"atoms": 32, "thickness_A": 21.3, "surface_cell": {"a": 6.05, "b": 7.09, "gamma": 115.2}}}, "values": {"mean_surface_energy_J_per_m2": 0.51, "ionisation_energy_eV": [5.67, 5.92], "electron_affinity_eV": [4.64, 4.89], "ionisation_energy_hse06_eV": [6.01, 6.29], "electron_affinity_hse06_eV": [4.4, 4.68], "mean_tensile_surface_stress_averaged_over_directions_N_per_m": 0.1, "outer_atoms_move_out_from_slab_middle_A": [{"Ag": -0.96}, {"Se": -0.16}]}, "ground_state": {"method": "r²SCAN+rVV10", "program": "dft", "energy_above_hull_meV_per_atom": 1, "magnetic_order": "none"}, "notes_on_the_results": {"notes": ["Relaxing forms new Ag–Ag bonds of 2.89 Å.", "It moves Ag atoms by up to 1.2 Å, so the values are of a face that has rearranged, and may no longer end as it was cut.", "Another cut of this face gives 0.47 J/m², as the mean of its two sides."]}, "run_times": {"this_property": ["The learned potential PET-OMat, first guess at the structure, which DFT may not use (8 atoms): 8 s on 4 vCPUs (AMD EPYC).", "The learned potential PET-OMat, screening and relaxations of candidate slabs, 3 runs (at most 128 atoms): from 76 s (1 face) to 6.0 min (14 faces) on 16 vCPUs, summing to 9.1 min.", "r²SCAN+rVV10 single point, 17 runs: from 11 s (16 atoms, 48 k-points) to 11 min (128 atoms, 18 k-points, cell with vacuum) on 16 vCPUs (AMD EPYC), summing to 24 min.", "r²SCAN+rVV10 single point, 6 runs: from 11 s (8 atoms, 54 k-points) to 33 s (24 atoms, 4 k-points, cell with vacuum) on 4 vCPUs (AMD EPYC), summing to 2.3 min.", "r²SCAN+rVV10 relaxation in a fixed cell, 8 runs (cell with vacuum): from 26 s (24 atoms, 9 k-points, 5 steps) to 71 s (64 atoms, 3 k-points, 6 steps) on 16 vCPUs (AMD EPYC), summing to 5.4 min.", "r²SCAN+rVV10 single point with band energies, 4 runs (cell with vacuum): from 42 s (32 atoms, 12 k-points, bands at 20 k-points) to 3.1 min (64 atoms, 8 k-points, bands at 17 k-points) on 16 vCPUs (AMD EPYC), summing to 5.7 min.", "r²SCAN+rVV10 single point with band energies, 2 runs (8 atoms, bands at 1 k-point): 7 s (32 k-points) and 10 s (75 k-points) on 4 vCPUs (AMD EPYC).", "HSE06 single point with band energies (8 atoms, 75 k-points, bands at 2 k-points): 34 s on 16 vCPUs (AMD EPYC).", "HSE06 single point, 4 runs (cell with vacuum): from 5.8 min (24 atoms, 4 k-points) to 7.1 min (40 atoms, 2 k-points) on 16 vCPUs (AMD EPYC), summing to 25 min.", "Together these used 19 vCPU-hours.", "These runs were for 5 cuts of its faces together."]}}